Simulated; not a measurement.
{"formula": "Ni3InSnSe2", "space_group": "R-3m", "property": "plasma frequency and Fermi velocity", "method": {"name": "r²SCAN", "program": "The DFT code and BoltzTraP2 26.3.1", "known_error": "In our tests on 28 metals, its plasma frequencies missed the measured ones by 13% in the median and were mostly too high, most of all in the magnets Fe and FeSn, at 1.7 and 2.6 times the measured."}, "notes": ["BoltzTraP2 interpolated the bands from 189 irreducible k-points. The sums over the Fermi surface are at 300 K, without spin–orbit coupling. The plasma frequency is Drude's, unscreened. All electrons are taken to have one mean free path λ, which isn't calculated. Correlations that make electrons heavier are left out."], "structure": {"cell": {"a": 5.442, "c": 13.991}, "sites": [["Ni", "9d", 0.5, 0, 0.5], ["In", "3a", 0, 0, 0], ["Sn", "3b", 0, 0, 0.5], ["Se", "6c", 0, 0, 0.2849]], "relaxed_in": "r²SCAN", "starting_structure": "a calculated one, made by putting other elements into a structure from the Materials Project or the Crystallography Open Database and relaxing it with the learned potential PET-OMat"}, "values": {"plasma_frequency_eV": 3.77, "rms_fermi_velocity_1e5_m_per_s": 4.45, "resistivity_times_mean_free_path_1e-16_ohm_m2": 16.4, "lowest_plasma_frequency_eV": 2.62, "highest_plasma_frequency_eV": 4.22, "resistivity_times_mean_free_path_along_best_axis_1e-16_ohm_m2": 13.2, "resistivity_times_mean_free_path_along_worst_axis_1e-16_ohm_m2": 31.2}, "ground_state": {"method": "r²SCAN", "program": "dft", "energy_above_hull_meV_per_atom": 64, "magnetic_order": "none"}, "notes_on_the_results": {"notes": ["The plasma frequency is 4.22 eV in the ab plane and 2.62 along c, with a root mean square of 3.77. On their own k-mesh, these sums have 0.47 states per eV and atom at the Fermi level.", "The resistivity times λ is 13.2 × 10⁻¹⁶ Ω m² in the ab plane and 31.2 along c, with a harmonic mean of 16.4."]}, "run_times": {"this_property": ["r²SCAN single point with band energies, 2 runs (7 atoms, 7×7×7 k-mesh): 13 s (bands at 85 k-points) and 15 s (bands at 189 k-points) on 4 vCPUs (AMD EPYC).", "r²SCAN single point with band energies (7 atoms, 7×7×7 k-mesh, bands at 320 k-points): 13 s on 16 vCPUs (AMD EPYC).", "BoltzTraP2, band interpolation and Boltzmann transport, 2 runs (7 atoms, 5 bands): 6 s (85 irreducible k-points) and 7 s (189 irreducible k-points) on 4 vCPUs (AMD EPYC).", "Together these used 6.2 vCPU-minutes."]}}